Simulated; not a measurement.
{"formula": "YSc2RhPd2Sn3", "space_group": "Amm2", "property": "Mössbauer parameters", "of": {"nucleus": "119Sn"}, "method": {"name": "r²SCAN", "program": "dft", "known_error": "In our tests its isomer shifts missed 27 measured ones by 0.12 mm/s on average, and its splittings were typically a quarter off, and too large for tin(II)."}, "notes": ["The parameters are for atoms at rest. Velocities are for the γ ray of 23.87 keV. The splitting has the sign of eQVzz, for the excited level's tabulated quadrupole moment Q of −132 mb (Stone, IAEA, INDC(NDS)-0833, 2021). A site's number counts its element's sites in the structure's order.", "The isomer shift is against CaSnO₃ or SnO₂, from the density at the nucleus by a straight line that is fitted to the measured shifts of 27 sites. How well it ranks similar crystals hasn't been tested.", "Spin–orbit coupling is left out, which can move the gradients at and beside Sn. In our tests it moved some heavy elements' by next to nothing, and Bi's in Bi₂Se₃ by over half.", "Where the asymmetry is near 1, the signs and Vzz's axis say little."], "values": {"sites": {"Sn1": {"isomer_shift_mm_per_s": 1.65, "quadrupole_splitting_mm_per_s": -0.43, "Vzz_1e21_V_per_m2": 5.06, "asymmetry": 0.29, "Vzz_axis": "along a"}, "Sn2": {"isomer_shift_mm_per_s": 1.64, "quadrupole_splitting_mm_per_s": 0.8, "Vzz_1e21_V_per_m2": 8.38, "asymmetry": 0.99}}, "mean_isomer_shift_mm_per_s": 1.64}, "structure": {"cell": {"a": 3.613, "b": 13.129, "c": 7.556}, "sites": [["Y", "2a", 0, 0, 0], ["Sc", "4d", 0, 0.1962, 0.4074], ["Rh", "2a", 0, 0, 0.6005], ["Pd", "4e", 0.5, 0.1699, 0.1057], ["Sn", "2b", 0.5, 0, 0.3393], ["Sn", "4e", 0.5, 0.1365, 0.735]], "relaxed_in": "r²SCAN", "starting_structure": "a calculated one from the Open Quantum Materials Database"}, "ground_state": {"method": "r²SCAN", "program": "dft", "energy_above_hull_meV_per_atom": 14, "magnetic_order": "none"}, "notes_on_the_results": {"notes": ["At Sn2 the asymmetry is so near 1 that the quadrupole splitting and Vzz have no sign.", "By Löwdin's projections, Sn1's valence shell holds 1.35 s and 3.05 p electrons, of which the p orbital along the axis of Vzz holds 0.96 electrons, and the two across it 1.04 each on average; Sn2's valence shell holds 1.36 s and 3.08 p electrons, of which the p orbital along the axis of Vzz holds 0.95 electrons, and the two across it 1.06 each on average. These counts move charge from anions to cations, so they compare only between sites with like neighbours, and to about 0.03 electron. In our tests an imbalance of under 0.2 electron followed the gradient poorly. In a few test crystals an s electron was worth about +3.6 mm/s of shift, and a p electron −0.4."]}, "run_times": {"this_property": ["r²SCAN single point with electric field gradients, 2 runs (9 atoms): 20 s (1,120 k-points) and 37 s (2,176 k-points) on 16 vCPUs (AMD EPYC).", "r²SCAN single point (9 atoms, 540 k-points): 50 s on 4 vCPUs (AMD EPYC).", "Together these used 19 vCPU-minutes."]}}